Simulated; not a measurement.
{"formula": "Eu2CdZn", "space_group": "P4/mmm", "property": "relaxed structure and formation energy", "method": {"name": "r²SCAN", "program": "dft", "known_error": "On alloys and other crystals with few anions or none in our tests, it missed measured formation enthalpies by 0.05 eV per atom and volumes by 1.5% on average. Its competing phases and elements may have used any of our builds. Put on one zero, their energies agreed within 0.13 meV per atom in nine of ten, but about one magnetic run in fifty ended in another state."}, "notes": ["A learned potential took the relaxation's first steps, and DFT finished it. No distortion of lower symmetry was looked for, except any that an order of spins or orbitals brings, so the crystal may be unstable against one.", "The hull is built from a list of measured and predicted phases of these elements, in the same method. Most of those were relaxed by a learned potential and then loosely by DFT, which in a few left the potential's cell as it was.", "The states at the Fermi level are averaged over about 0.1 eV.", "r²SCAN puts Eu's filled 4f levels too high, which narrows the gap of a compound of divalent Eu or closes it, and its volume can be 5% too small.", "r²SCAN can choose the wrong magnetic order in a metal."], "caution": "Some of these results are doubtful; see the notes after them.", "values": {"formation_energy_eV_per_atom": -0.341, "energy_above_hull_meV_per_atom": 2, "cohesive_energy_eV_per_atom": 2.07, "band_gap_eV": 0.0, "states_at_fermi_level_per_eV_per_atom": 0.69, "unenhanced_sommerfeld_coefficient_mJ_per_K2_per_mol_of_atoms": 1.62, "density_g_per_cm3": 7.22, "volume_Å3_per_atom": 27.71, "magnetic_order": "antiferromagnetic", "kind_of_order_is_decided_in_this_method": true, "net_moment_μB_per_formula_unit": 0.0, "dimensions_of_bonding": 3, "is_polar": false, "nearest_neighbours_Å": {"Eu–Zn": 3.24, "Eu–Cd": 3.37}, "neighbours": {"Eu": "4 Zn at 3.24 Å, 4 Cd at 3.37 Å and 5 Eu (1 at 3.58 and 4 at 3.82 Å)", "Cd": "8 Eu at 3.37 Å", "Zn": "8 Eu at 3.24 Å [cube]"}, "shortest_distances_of_other_pairs_Å": {"Cd–Zn": 3.8, "Cd–Cd": 3.82, "Zn–Zn": 3.82}, "lowest_mixture_of_other_formulas": [{"formula": "EuCd", "space_group": "Pm-3m", "share_of_atoms": 0.5, "formation_energy_eV_per_atom": -0.394, "structure_is_from": "the Materials Project"}, {"formula": "EuZn", "space_group": "Pm-3m", "share_of_atoms": 0.5, "formation_energy_eV_per_atom": -0.292, "structure_is_from": "the Materials Project"}], "energy_above_that_mixture_meV_per_atom": 2}, "structure": {"cell": {"a": 3.817, "c": 7.606}, "sites": [["Eu", "2g", 0, 0, 0.2648], ["Cd", "1c", 0.5, 0.5, 0], ["Zn", "1d", 0.5, 0.5, 0.5]], "relaxed_in": "r²SCAN", "before_relaxation": {"source": "a calculated one from the Alexandria database", "space_group": "P4/mmm", "cell": {"a": 3.823, "c": 7.765}, "sites": [["Eu", "2g", 0, 0, 0.2639], ["Cd", "1c", 0.5, 0.5, 0], ["Zn", "1d", 0.5, 0.5, 0.5]]}}, "notes_on_the_results": {"notes": ["The formation energy is relative to distorted bcc Eu (antiferromagnetic in r²SCAN), hcp Cd and hcp Zn.", "Learned potentials relaxed some other structures of this formula and put them higher, and DFT didn't calculate them, so one may still be lower. The nearest is in space group Fm-3m, and is estimated to lie about 20 meV per atom higher.", "The relaxed crystal is itself among the listed phases, one from Alexandria."]}, "run_times": {"relaxation_and_ground_state": ["The learned potential PET-OMat, first guess at the structure, which DFT may not use (4 atoms): 9 s on 4 vCPUs (Intel Xeon).", "r²SCAN single point, 15 runs (spin-polarised): from 7 s (8 atoms, 150 k-points, light settings) to 25 s (8 atoms, 392 k-points) on 4 vCPUs, summing to 4.3 min.", "r²SCAN single point (8 atoms, 192 k-points, spin-polarised, light settings): 3 s on one H100 GPU.", "r²SCAN single point (8 atoms, 196 k-points, spin-polarised, light settings): 4 s on 16 vCPUs (AMD EPYC).", "r²SCAN relaxation, 3 runs (spin-polarised, 4 steps): from 11 s (4 atoms, 384 k-points) to 14 s (4 atoms, 1,960 k-points) on 16 vCPUs, summing to 37 s.", "r²SCAN single point with band energies (8 atoms, 392 k-points, bands at 100 k-points, spin-polarised): 2.1 min on 4 vCPUs (Intel Xeon).", "Together these used 37 vCPU-minutes and 3 s of an H100."]}}